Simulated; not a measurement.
{"material": "amorphous Ta₆₉Al₂₆Ga₅ oxide", "family": "optical oxide films and glasses", "design": {"base": "Ta", "second": "Ga", "second_percent": 5, "third": "Al", "third_percent": 26, "fourth": null, "fourth_percent": 0}, "nominal_atomic_percent": {"Al": 8.15, "Ga": 1.57, "O": 68.65, "Ta": 21.63}, "method": "One cell of this glass, which learned potentials quenched from the melt and DFT then relaxed. One cell's values scatter about the glass's. Springs kept the hot anions from pairing. So fast a quench leaves more disorder than a real glass has, and the composition may really crystallise or unmix. VASP then calculated the cells in r²SCAN+rVV10 at one k-point, without spin. A cell counts as relaxed if no force is over 0.15 eV/Å. A learned potential proposes how the ions follow a strain or a field, and directions in which it slides are pinned. That can leave one cell's modulus a fifth too high. The moduli are Voigt's averages, an upper bound. Neighbours are counted within 1.32 times the cation's usual distance to its three nearest anions, and their means are over the cations. The mean bond length averages each kind of bond's median. The formation energy is from the elements' crystals and molecules, whose runs had their own cutoff and k-meshes, with no correction. The electrons' responses are plain r²SCAN's. The spectrum is of independent electrons on a finer mesh, with the empty bands raised by HSE06's shift. Tauc's line is fitted where α is 30,000 to 200,000 per cm, and no gap is given where it ends well below the cells' lowest transitions. The index is at 633 nm, from ε∞ in a finite field, with that spectrum's dispersion.", "check_against_measurements": {"summary": "Against measurements on dense films and bulk glasses of oxides and oxynitrides, this method's mean error, and its root-mean-square error in a change, were: density 1% low and 5% (45 cases); Young's modulus 18% low and 21% (29 cases); index 1% high and 3% (34 cases); dielectric constant κ 3% low and 37% (76 cases); Tauc gap 13% low and 23% (31 cases, and 1 with no value). Over amorphous materials of all sorts, they were 1% high and 2% for 50 bond lengths, and 1% high and 13% for 53 coordination numbers. No formation energy or thermal conductivity was compared.", "properties": {"density": {"bar": "met", "least_change_taken_as_resolved": "12%"}, "Young's modulus": {"bar": "missed, with an error in a change of 21% (23% among films), against a bar of 11% and 64% for predicting no change", "least_change_taken_as_resolved": "26%"}, "refractive index": {"bar": "missed, with an error in a change of 4.1% among films, against a bar of 3.5% and 19% for predicting no change", "least_change_taken_as_resolved": "7%"}, "dielectric constant κ": {"bar": "missed, with an error in a change of 37% (45% among films), against a bar of 15% and 90% for predicting no change", "least_change_taken_as_resolved": "57%"}, "Tauc gap": {"bar": "missed, with an error in a change of 23%, against a bar of 9% and 39% for predicting no change", "least_change_taken_as_resolved": "26%"}, "mean bond length": {"bar": "missed, with an error in a change of 2.7% among films, against a bar of 2% and 22% for predicting no change", "least_change_taken_as_resolved": "4%"}, "mean coordination number": {"bar": "missed, with an error in a change of 13% (15% among films), against a bar of 10% and 69% for predicting no change", "least_change_taken_as_resolved": "17%"}}}, "atoms_in_the_cell": {"Al": 8, "Ga": 2, "O": 70, "Ta": 22}, "density_g_per_cm3": 6.028, "youngs_modulus_gpa": 76.986, "mean_coordination": 4.938, "mean_bond_length_angstrom": 1.9, "formation_energy_ev_per_atom": -2.987, "static_dielectric_constant": 11.204, "refractive_index": 1.895, "tauc_gap_ev": 5.009, "bulk_modulus_gpa": 57.544, "shear_modulus_gpa": 30.143, "electronic_dielectric_constant": 3.47, "hse06_gap_between_levels_at_gamma_ev": 4.566, "failures": [], "structure_from_the_learned_potential": {"cubic_cell_side_angstrom": 11.498, "positions_angstrom": {"Al": [[6.69, 11.302, 8.345], [4.591, 0.257, 6.194], [6.084, 10.562, 1.486], [10.252, 2.117, 10.742], [4.743, 6.79, 3.862], [1.767, 11.007, 5.589], [7.875, 0.629, 11.122], [7.464, 5.332, 3.37]], "Ga": [[0.879, 5.378, 7.903], [0.9, 10.323, 1.369]], "O": [[5.132, 10.215, 5.513], [1.671, 3.533, 11.481], [8.884, 1.54, 3.256], [8.618, 10.602, 0.117], [0.923, 0.93, 6.155], [9.968, 9.059, 8.782], [8.22, 4.609, 7.706], [2.559, 4.8, 7.471], [9.566, 3.429, 5.427], [9.984, 1.085, 5.848], [5.171, 4.383, 0.743], [0.085, 1.34, 0.272], [8.405, 4.129, 2.424], [10.15, 0.531, 9.803], [5.826, 8.152, 3.799], [1.534, 8.797, 2.095], [8.033, 8.106, 10.947], [0.396, 5.249, 9.634], [10.817, 10.758, 2.26], [2.34, 0.009, 1.312], [7.822, 2.089, 7.066], [5.303, 6.869, 10.282], [7.216, 7.868, 8.482], [8.922, 1.758, 0.455], [4.823, 10.937, 2.616], [11.229, 2.879, 2.862], [6.577, 3.004, 10.693], [11.054, 4.56, 6.931], [7.542, 5.481, 10.981], [2.982, 11.353, 6.851], [1.415, 9.334, 5.555], [3.953, 1.821, 11.494], [5.791, 9.257, 0.419], [3.903, 4.531, 9.834], [4.833, 3.793, 6.255], [1.106, 7.004, 7.123], [1.025, 5.081, 2.213], [9.291, 2.988, 9.497], [4.279, 1.429, 4.781], [6.444, 0.643, 0.7], [7.376, 0.029, 4.94], [7.545, 6.536, 2.099], [0.81, 10.766, 8.329], [2.312, 2.215, 2.289], [3.675, 7.114, 5.27], [5.693, 5.219, 3.81], [7.425, 0.974, 9.475], [2.329, 11.327, 3.99], [5.922, 10.048, 9.339], [10.546, 3.606, 0.32], [9.521, 8.269, 1.642], [5.595, 0.751, 7.447], [10.328, 6.097, 0.419], [6.867, 2.918, 4.565], [8.017, 10.428, 7.618], [0.248, 9.883, 11.182], [5.991, 4.163, 8.652], [0.404, 2.342, 8.054], [8.258, 5.694, 4.853], [1.964, 0.924, 9.953], [3.293, 2.176, 8.094], [4.995, 2.288, 2.576], [1.109, 6.84, 4.038], [0.969, 3.306, 5.085], [7.453, 10.151, 2.67], [1.571, 6.552, 0.341], [3.62, 6.802, 2.496], [7.833, 8.769, 5.633], [3.262, 4.081, 3.898], [9.573, 7.048, 6.886]], "Ta": [[9.572, 2.777, 2.018], [8.561, 6.677, 0.566], [6.302, 8.493, 10.274], [7.646, 2.92, 8.708], [8.527, 8.629, 7.501], [6.617, 9.658, 4.574], [9.248, 5.257, 6.367], [1.887, 7.561, 5.56], [3.535, 0.716, 2.968], [8.267, 1.63, 5.157], [10.983, 10.409, 9.584], [5.034, 3.381, 4.464], [0.41, 5.038, 11.439], [1.5, 3.62, 3.294], [1.845, 6.992, 2.163], [4.013, 3.865, 8.046], [1.765, 0.98, 8.048], [5.459, 2.463, 0.697], [5.693, 4.981, 10.504], [11.166, 2.553, 6.238], [9.193, 10.014, 1.769], [1.884, 1.667, 0.19]]}}, "structure_relaxed_by_dft": {"cubic_cell_side_angstrom": 11.455, "positions_angstrom": {"Al": [[6.564, 11.278, 8.341], [4.508, 0.263, 6.154], [6.158, 10.533, 1.47], [10.23, 2.137, 10.687], [4.713, 6.773, 3.838], [1.719, 10.969, 5.479], [8.061, 0.542, 10.96], [7.434, 5.316, 3.336]], "Ga": [[0.876, 5.419, 7.866], [0.924, 10.285, 1.419]], "O": [[5.046, 10.175, 5.487], [1.728, 3.505, 11.394], [8.828, 1.488, 3.26], [8.616, 10.457, 0.205], [0.901, 0.928, 6.079], [9.897, 8.993, 8.823], [8.182, 4.584, 7.654], [2.624, 5.0, 7.472], [9.534, 3.409, 5.395], [9.921, 1.059, 5.864], [5.229, 4.327, 0.81], [0.204, 1.254, 11.353], [8.332, 4.084, 2.391], [9.734, 0.46, 9.906], [5.795, 8.126, 3.77], [1.559, 8.757, 2.153], [7.991, 8.102, 10.88], [0.399, 5.189, 9.583], [10.833, 10.769, 2.34], [2.345, 0.011, 1.26], [7.734, 2.078, 7.049], [5.182, 6.834, 10.277], [7.122, 7.822, 8.452], [8.947, 1.729, 0.488], [4.868, 10.928, 2.567], [11.221, 2.776, 2.863], [6.591, 3.046, 10.644], [11.028, 4.54, 6.902], [7.5, 5.494, 10.899], [2.9, 11.238, 6.801], [1.322, 9.308, 5.425], [4.075, 1.709, 0.163], [5.79, 9.207, 0.45], [3.882, 4.353, 9.848], [4.864, 3.846, 6.223], [1.023, 7.047, 7.071], [0.999, 5.029, 2.141], [9.251, 2.986, 9.466], [4.241, 1.448, 4.766], [6.591, 0.622, 0.667], [7.27, 0.05, 4.964], [7.504, 6.516, 2.065], [0.649, 10.867, 8.501], [2.343, 2.226, 2.228], [3.637, 7.106, 5.228], [5.676, 5.224, 3.791], [7.272, 1.011, 9.451], [2.361, 11.303, 3.923], [5.811, 10.003, 9.325], [10.578, 3.546, 0.364], [9.524, 8.213, 1.68], [5.461, 0.765, 7.446], [10.288, 6.058, 0.364], [6.877, 2.953, 4.549], [7.929, 10.398, 7.673], [0.147, 9.799, 11.247], [5.959, 4.214, 8.625], [0.344, 2.267, 8.054], [8.268, 5.696, 4.793], [2.349, 0.967, 9.815], [3.154, 2.289, 7.76], [5.066, 2.277, 2.614], [1.094, 6.718, 4.012], [0.993, 3.312, 5.071], [7.448, 10.113, 2.713], [1.572, 6.55, 0.305], [3.622, 6.737, 2.454], [7.78, 8.753, 5.635], [3.265, 4.074, 3.858], [9.522, 7.033, 6.895]], "Ta": [[9.537, 2.734, 2.047], [8.529, 6.67, 0.537], [6.219, 8.443, 10.241], [7.581, 2.94, 8.696], [8.452, 8.602, 7.504], [6.554, 9.638, 4.564], [9.224, 5.246, 6.329], [1.845, 7.544, 5.505], [3.572, 0.752, 2.905], [8.215, 1.628, 5.174], [10.78, 10.372, 9.699], [5.037, 3.393, 4.441], [0.434, 5.005, 11.399], [1.506, 3.598, 3.268], [1.842, 6.942, 2.144], [3.995, 3.909, 7.979], [1.768, 0.954, 7.995], [5.617, 2.403, 0.747], [5.629, 4.959, 10.511], [11.13, 2.534, 6.215], [9.218, 9.963, 1.872], [2.007, 1.652, 0.084]]}}, "run_times": ["melt and quench on the learned potential PET-MAD-S 1.6 (with VASP's single points, to correct its pressure), 6 runs (102 atoms): 6,606 to 7,632 s each on 4 vCPUs (AMD EPYC, Intel Xeon).", "r²SCAN+rVV10 relaxation in VASP, 6 runs (102 atoms): 682 to 5,800 s each on 16 vCPUs (AMD EPYC, Intel Xeon).", "r²SCAN response to a field in VASP, 4 runs (102 atoms): 1,104 to 3,256 s each on 16 vCPUs (AMD EPYC, Intel Xeon).", "r²SCAN+rVV10 force constants in VASP, 4 runs (102 atoms): 875 to 1,941 s each on 16 vCPUs (AMD EPYC, Intel Xeon).", "r²SCAN+rVV10 elastic constants in VASP, 6 runs (102 atoms): 1,528 to 2,722 s each on 16 vCPUs (AMD EPYC, Intel Xeon).", "HSE06 levels in VASP, 4 runs (102 atoms): 212 to 308 s each on 16 vCPUs (AMD EPYC, Intel Xeon).", "r²SCAN optical spectrum in VASP, 4 runs (102 atoms): 874 to 1,063 s each on 16 vCPUs (AMD EPYC, Intel Xeon).", "r²SCAN response to a field in VASP (again, by damped steps, as the Born charges had missed their sum rule) (102 atoms): 5,993 s on 16 vCPUs (AMD EPYC)."]}